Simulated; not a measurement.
{"formula": "Nb2CoPd", "space_group": "P4/mmm", "property": "electric field gradients and quadrupole couplings", "method": {"name": "r²SCAN", "program": "our DFT code", "known_error": "In our tests on 74 crystals, none a known magnet or with a U, 83 quadrupole couplings lay typically 10% from the measured ones, but small ones can be far off, and in four salts with nearly degenerate d orbitals Fe's Mössbauer splittings were mostly 1.6 to 3 times too large."}, "notes": ["The gradients are for atoms at rest. Vzz is the tensor's principal value of largest size. A coupling is the size of eQVzz/h, for the isotope's tabulated quadrupole moment Q (Stone, IAEA, INDC(NDS)-0833, 2021).", "The gradient at Pd is what is left of large parts that cancel. In our repeats of gradients over 0.3 × 10²¹ V/m² that passed our other checks, our DFT code's and VASP's sizes differed by over a quarter at 3 of 36 sites of Pd and 12 of 55 of Pt.", "The gradients are those of the magnetic state, whose order, uneven filling of the orbitals or slight distortion can give a site a gradient or an asymmetry that the structure's symmetry forbids. Where it makes a site's atoms differ, the largest is given. An NQR line leaves out the hyperfine field of that order, which would split it.", "The remaining notes are on the crystal's structure and ground state.", "r²SCAN puts the magnetic metals Cr, Fe and Co too low in energy beside many of their compounds, so one that has been made can seem unstable, most of all where that element is among its competing phases.", "r²SCAN can give a metal moments that are too large, or that the real one lacks, and can choose the wrong order."], "caution": "Some of these results are doubtful; see the notes after them.", "structure": {"cell": {"a": 2.815, "c": 7.69}, "sites": [["Nb", "2g", 0, 0, 0.2301], ["Co", "1c", 0.5, 0.5, 0], ["Pd", "1d", 0.5, 0.5, 0.5]], "relaxed_in": "r²SCAN", "starting_structure": "a calculated one from the Alexandria database"}, "values": {"sites": {"Nb": {"Vzz_1e21_V_per_m2": -1.25, "asymmetry": 0.0, "Vzz_axis": "along c", "isotope": "93Nb", "quadrupole_coupling_size_MHz": 9.69, "highest_NQR_line_MHz": 1.62}, "Co": {"Vzz_1e21_V_per_m2": -2.04, "asymmetry": 0.0, "isotope": "59Co", "quadrupole_coupling_size_MHz": 20.7, "highest_NQR_line_MHz": 4.44}, "Pd": {"Vzz_1e21_V_per_m2": 0.22, "asymmetry": 0.0, "isotope": "105Pd", "quadrupole_coupling_size_MHz": 3.46, "highest_NQR_line_MHz": 1.04}}}, "ground_state": {"method": "r²SCAN", "program": "our DFT code", "energy_above_hull_meV_per_atom": 35, "magnetic_order": "antiferromagnetic"}, "notes_on_the_results": {"notes": ["By Löwdin's projections, Nb's d orbitals hold 4.40 electrons, and dxy + dx²−y² − (dxz + dyz)/2 − dz² is +0.16, with z along the axis of Vzz. These counts move charge from anions to cations, so they compare only between sites with like neighbours, and to about 0.03 electron. A positive imbalance makes Vzz more positive, but uneven p orbitals, which aren't counted, often outweigh it.", "At Co and Pd, a coarser mesh of k-points may change the gradient by up to a quarter, or by 0.04 × 10²¹ V/m² where it is small."]}, "run_times": {"this_property": ["Our DFT code, r²SCAN single point with electric field gradients, 2 runs (8 atoms, spin-polarised): 31 s (1,536 k-points) and 53 s (3,150 k-points) on 16 vCPUs (Intel Xeon).", "Our DFT code, r²SCAN single point (8 atoms, 2,304 k-points, spin-polarised): 36 s on 16 vCPUs (Intel Xeon).", "Together these used 32 vCPU-minutes."]}}